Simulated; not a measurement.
{"formula": "Cs2RbAcCl6", "space_group": "C2/m", "property": "relaxed structure and formation energy", "method": {"name": "r²SCAN+rVV10", "program": "dft", "known_error": "On compounds with a large volume per atom in our tests, it missed measured formation enthalpies by 0.06 eV per atom and volumes by 1.7% on average."}, "notes": ["A learned potential took the relaxation's first steps, and DFT finished it. No distortion of lower symmetry was looked for, except any that an order of spins or orbitals brings, so the crystal may be unstable against one.", "The values with spin–orbit coupling rest on a further run, with no atom moved. All the others leave it out.", "The hull is built from a list of measured and predicted phases of these elements, in the same method. Most of those were relaxed by a learned potential and then loosely by DFT, which in a few left the potential's cell as it was.", "A label such as Cl1 counts that element's sites, in the structure's order.", "The formation energy is relative to bcc Cs, bcc Rb, fcc Ac and Cl₂ molecules.", "Actinium has no stable isotope, so this crystal is radioactive.", "The gap of a halide in r²SCAN+rVV10 is typically 25 to 35% too narrow, by our tests."], "structure": {"cell": {"a": 13.814, "b": 7.978, "c": 8.462, "beta": 123.4}, "sites": [["Cs", "4i", 0.2437, 0, 0.7328], ["Rb", "2a", 0, 0, 0], ["Ac", "2d", 0, 0.5, 0.5], ["Cl", "4i", 0.2702, 0, 0.1621], ["Cl", "8j", 0.0685, 0.2509, 0.3363]], "relaxed_in": "r²SCAN+rVV10", "before_relaxation": {"source": "a calculated one from the Alexandria database", "space_group": "C2/m", "cell": {"a": 14.359, "b": 8.396, "c": 8.443, "beta": 124.25}, "sites": [["Cs", "4i", 0.2468, 0, 0.7227], ["Rb", "2a", 0, 0, 0], ["Ac", "2d", 0, 0.5, 0.5], ["Cl", "4i", 0.2723, 0, 0.1604], ["Cl", "8j", 0.0656, 0.2605, 0.3354]]}}, "values": {"formation_energy_eV_per_atom": -2.538, "energy_above_hull_meV_per_atom": 64, "cohesive_energy_eV_per_atom": 3.95, "band_gap_eV": 5.65, "gap_is_direct": false, "least_direct_gap_eV": 5.76, "density_g_per_cm3": 3.37, "volume_Å3_per_atom": 38.93, "magnetic_order": "none", "formation_energy_with_spin_orbit_eV_per_atom": -2.537, "band_gap_with_spin_orbit_eV": 5.64, "least_direct_gap_with_spin_orbit_eV": 5.69, "dimensions_of_bonding": 3, "is_polar": false, "nearest_neighbours_Å": {"Ac–Cl": 2.86, "Rb–Cl": 3.17, "Cs–Cl": 3.44}, "neighbours": {"Cs": "7 Cl (5 at 3.44 to 3.56 and 2 at 4.11 Å) [2 more Cl at 4.49 Å]", "Rb": "6 Cl (4 at 3.17 and 2 at 3.19 Å) [RbCl₆ octahedron, angles 78 to 102°]", "Ac": "6 Cl (4 at 2.86 and 2 at 2.87 Å) [AcCl₆ octahedron]", "Cl1": "1 Ac at 2.87 Å, 1 Rb at 3.19 Å and 3 Cs (1 at 3.44 and 2 at 4.11 Å)", "Cl2": "1 Ac at 2.86 Å, 1 Rb at 3.17 Å and 2 Cs at 3.49 and 3.56 Å"}, "lowest_mixture_of_other_formulas": [{"formula": "Cs2AcCl5", "space_group": "Pnma", "share_of_atoms": 0.4, "formation_energy_eV_per_atom": -2.678, "structure_is_by_analogy": true}, {"formula": "Rb2AcCl5", "space_group": "Pnma", "share_of_atoms": 0.4, "formation_energy_eV_per_atom": -2.657, "structure_is_by_analogy": true}, {"formula": "CsCl", "space_group": "Pm-3m", "share_of_atoms": 0.2, "formation_energy_eV_per_atom": -2.341, "structure_is_from": "the Materials Project"}], "energy_above_that_mixture_meV_per_atom": 64}, "notes_on_the_results": {"notes": ["Another structure of this formula, one built by analogy with a form of Cs₂RbSmCl₆, in space group Fm-3m, lies 49 meV per atom above the crystal.", "No moments survive from a start with parallel spins.", "The band gap is indirect, from the zone-boundary point k = (0, 0, 0.5) to Γ. The least direct gap lies at Γ. Here k is in the reciprocal axes of the conventional cell."]}, "run_times": {"relaxation_and_ground_state": ["The learned potential PET-MAD, first guess at the structure, which DFT may not use (10 atoms): 21 s on 4 vCPUs (AMD EPYC).", "r²SCAN+rVV10 single point, 2 runs (10 atoms): 62 s (16 k-points) and 1.9 min (3×3×3 k-mesh, spin-polarised) on 4 vCPUs (Intel Xeon).", "r²SCAN+rVV10 relaxation, 2 runs (10 atoms): 40 s (5×5×5 k-mesh, 2 steps) and 77 s (3×3×3 k-mesh, 13 steps) on 16 vCPUs.", "r²SCAN+rVV10 single point with band energies (10 atoms, 3×3×3 k-mesh, bands at 73 k-points): 39 s on 16 vCPUs (Intel Xeon).", "r²SCAN+rVV10 single point with band energies, 2 runs (10 atoms, 3×3×3 k-mesh): 45 s (bands at 15 k-points) and 52 s (bands at 21 k-points) on 4 vCPUs (Intel Xeon).", "r²SCAN+rVV10+SOC single point with band energies (10 atoms, 16 k-points, bands at 11 k-points): 54 s on 16 vCPUs (Intel Xeon).", "Together these used 76 vCPU-minutes."]}}